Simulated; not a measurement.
{"what": "The passage of one Bi atom through monolayer 1H-MoS₂ with no defect.", "series": ["Metals through monolayer 1H-MoS₂ with no defect (the metal changes)", "Bi through openings in monolayer 1H-MoS₂ (the opening changes)", "Bi through sheets with no defect (the sheet changes)"], "method": "Plane-wave PAW DFT in our DFT code, with a smooth cutoff about 450 eV, Gaussian smearing of 0.01 eV, a dipole correction and a search for lower electronic states at each minimum and top. Structures, and every value that names no other method, are from r²SCAN+rVV10 on Γ alone, at its own lattice constant. The values of HSE06+rVV10, rev-vdW-DF2, RPBE are single points at those structures, and not their own minima or saddles. HSE06's rVV10 has our DFT code's own fitted damping. RPBE has no dispersion. Each value under energies includes the change that r²SCAN+rVV10 gave on a Γ-centred 3×3 k-mesh. The periodic cell is neutral, with one guest, and the sheet free-standing, with no substrate, metal film or field. Energies are static, with no zero-point or thermal terms, and with collinear spin and no spin–orbit coupling.", "search": "The learned potential PET-MAD-S 1.6 proposed the structures: it dropped the atom on up to ten spots of each face (or of one, where they're alike) and put it at 16 random places in the sheet, all within 2.4 Å of the cell's middle, and relaxed 7 ways through, of which 2 had their minima relaxed in DFT. The minima and tops given here were then relaxed in r²SCAN+rVV10, with every atom free and the cell fixed, the tops by a climbing elastic band. The atom was also dropped on any of the usual sites that those lacked in r²SCAN+rVV10 itself. The path is the lowest over all those hops, which may be joined through copies by symmetry. Hops that looked far lower than the highest weren't climbed. No path was tried on which the atom stays behind in place of one of the sheet's, so a lower route may exist. The landings and the path were chosen on the coarser k-mesh. In choosing the deepest minimum, one more within 0.15 eV of the lowest was also compared on the finer one.", "lab_check": "The barriers are unchecked, as we found no measured one for a metal's passage through a known opening. Against related measurements, mostly on supported sheets or bulk crystals, r²SCAN+rVV10 missed two of our marks. Taking a top under the free atom's energy plus 0.3 eV as passable, it gave 4 of 5 reported outcomes (3 of them inferred with DFT's help), but not the only one that was blocked, Au at bilayer silica. For K on graphene it gave a binding 46% (0.46 eV) stronger, and a height just over 7% lower, than those on graphite, against marks of 25% and 7%. It met our marks on 6 bond lengths in graphene's holes (1.2% off on average; 4 are EXAFS fits of N-doped carbon powders) and on adatoms' sites and magnetism (5 of 6 right, but not Co's site).", "known_errors": "The search can miss a lower path or minimum. A second one, with other random starts and twice the effort, moved 5 of 58 random cases' barriers by over 0.1 eV: one down by 0.4 eV (53%), and four up by 8 to 14%. Another learned potential led DFT to a barrier over 0.1 eV lower in 2 of 27 (by 4 to 5%), and to such a deeper minimum in 1 of 28 (by 7% of its binding). Cells about twice as large moved 10 barriers by 0.05 eV on average (1.5% of their mean, but 45% of the smallest), and their binding energies by up to 7%, though the cases that depend most on the k-mesh weren't among them. In 4 cases VASP, on the same structures, differed by up to 0.02 eV in the barrier (at most 8%) and up to 0.13 eV in the binding energy (29% of that one).", "definitions": "A minimum counts if the guest has pulled none of the sheet's atoms from its place, or else only where no other was found. A landing is the lowest such one that an atom dropped from that side relaxed into, which can lie within the sheet, or at which the proposed paths stopped at over 2.1 Å from the middle on that side, if the way from there has the same top. A barrier is the path's top over that landing, so it leaves out the energy to get away again afterwards. The binding energy is the free atom's and the empty sheet's, less that of the deepest minimum that counts, which needn't lie on the path. A height is over the sheet's middle plane, as that lies about the atom. The solid metal is rhombohedral Bi.", "empty_sheet": {"cell": "Mo27S54", "unstrained_lattice_constant_A": 3.172, "faces_are_alike": true, "widest_straight_channel_radius_to_the_nuclei_A": 1.83, "cell_moment_muB": {"r²SCAN+rVV10": 0.0, "HSE06+rVV10": 0.0, "rev-vdW-DF2": 0.0, "RPBE": 0.0}, "highest_filled_and_lowest_empty_level_from_the_upper_vacuum_eV": {"r²SCAN+rVV10": [-6.17, -4.39], "HSE06+rVV10": [-6.45, -4.27]}}, "free_atom_moment_muB": {"r²SCAN+rVV10": 3.0, "HSE06+rVV10": 3.0, "rev-vdW-DF2": 3.0, "RPBE": 3.0}, "outcome": "In r²SCAN+rVV10 the cell's moment is 3 μB at the upper landing and 1 at the top, so the barrier assumes that the spin changes freely on the way.", "energies": {"barrier_from_above_eV": {"r²SCAN+rVV10": 7.66, "HSE06+rVV10": 6.92, "rev-vdW-DF2": 7.18, "RPBE": 7.87}, "binding_energy_eV": {"r²SCAN+rVV10": 0.32, "HSE06+rVV10": 0.37, "rev-vdW-DF2": 0.4, "RPBE": -0.05}, "top_over_the_free_atom_eV": {"r²SCAN+rVV10": 7.34, "HSE06+rVV10": 6.56, "rev-vdW-DF2": 6.78, "RPBE": 7.92}, "deepest_minimum_over_the_solid_metal_eV": {"r²SCAN+rVV10": 2.22}, "top_over_the_solid_metal_eV": {"r²SCAN+rVV10": 9.88}}, "agreement": {"barrier_from_above": "The 4 functionals span 0.95 eV (12% of r²SCAN+rVV10's value), and agree on the sign.", "binding_energy": "The 4 functionals span 0.45 eV (141% of r²SCAN+rVV10's value), and differ in sign.", "top_over_the_free_atom": "The 4 functionals span 1.36 eV (19% of r²SCAN+rVV10's value), and agree on the sign."}, "rates": {"about": "log₁₀ of the passages a second of an atom at the upper landing, by Arrhenius's law with an assumed, and not calculated, attempt frequency of 10¹³ per second. It leaves out getting away on the far side, and the atom's leaving by easier ways.", "at_100_C": {"r²SCAN+rVV10": -90.5, "HSE06+rVV10": -80.5, "rev-vdW-DF2": -84.0, "RPBE": -93.3, "spread_in_decades": 12.8}, "at_400_C": {"r²SCAN+rVV10": -44.3, "HSE06+rVV10": -38.8, "rev-vdW-DF2": -40.8, "RPBE": -45.9, "spread_in_decades": 7.1}}, "landing_from_above": {"height_A": 4.5, "nearest_neighbours_A": {"S": [3.47, 3.47, 3.47]}, "guest_hirshfeld_moment_muB": 2.56, "guest_bader_charge_e": 0.16, "largest_move_of_a_sheet_atom_A": 0.01, "cell_moment_muB": {"r²SCAN+rVV10": 3.0, "HSE06+rVV10": 3.0, "rev-vdW-DF2": 3.0, "RPBE": 3.0}, "highest_filled_and_lowest_empty_level_from_the_upper_vacuum_eV": {"r²SCAN+rVV10": [-5.3, -4.3], "HSE06+rVV10": [-5.48, -4.18]}}, "top_of_the_path": {"height_A": 1.16, "nearest_neighbours_A": {"S": [2.42, 2.72], "Mo": [2.67, 2.95, 2.95]}, "guest_hirshfeld_moment_muB": 0.13, "guest_bader_charge_e": 0.87, "sheet_bonds_opened": ["Mo–S from 2.40 to 5.08 Å", "Mo–S from 2.40 to 3.58 Å"], "sheet_bonds_made": ["Mo–S from 3.98 to 2.49 Å", "Mo–S from 3.98 to 2.61 Å"], "largest_move_of_a_sheet_atom_A": 1.48, "cell_moment_muB": {"r²SCAN+rVV10": 1.0, "HSE06+rVV10": 1.0, "rev-vdW-DF2": 1.0, "RPBE": 1.0}, "highest_filled_and_lowest_empty_level_from_the_upper_vacuum_eV": {"r²SCAN+rVV10": [-5.14, -4.68], "HSE06+rVV10": [-5.39, -4.58]}, "energy_of_bending_the_sheet_alone_eV": 8.84}, "path": {"about": "From above to below, in r²SCAN+rVV10, without the finer mesh. Energies count from the landing from above, and the images' include the smearing's entropy.", "steps": [{"minimum_eV": 0.0, "height_A": 4.5, "nearest_neighbours_A": {"S": [3.47, 3.47, 3.47]}}, {"hop": "not climbed, as it looked far lower than the highest"}, {"minimum_eV": 0.2, "height_A": 4.05, "nearest_neighbours_A": {"S": [2.5]}}, {"hop": "climbed", "top_eV": 7.63, "images_height_A": [4.05, 3.9, 3.37, 2.67, 2.08, 1.16, 0.65, 0.34, 0.0], "images_eV": [0.2, 0.45, 1.81, 2.53, 5.83, 7.63, 7.47, 7.33, 7.26], "images_cell_moment_muB": [1.0, 1.0, 1.0, 1.0, 1.0, 1.0, 1.0, 1.0, 1.0]}, {"minimum_eV": 7.26, "height_A": 0.0, "nearest_neighbours_A": {"S": [2.48, 2.48], "Mo": [2.51, 2.69, 2.69]}}, {"hop": "a copy of another by symmetry", "top_eV": 7.63, "images_height_A": [-0.0, -0.34, -0.65, -1.16, -2.08, -2.67, -3.37, -3.9, -4.05], "images_eV": [7.26, 7.33, 7.47, 7.63, 5.83, 2.53, 1.81, 0.45, 0.2], "images_cell_moment_muB": [1.0, 1.0, 1.0, 1.0, 1.0, 1.0, 1.0, 1.0, 1.0]}, {"minimum_eV": 0.2, "height_A": -4.05, "nearest_neighbours_A": {"S": [2.5]}}, {"hop": "not climbed, as it looked far lower than the highest"}, {"minimum_eV": 0.0, "height_A": -4.5, "nearest_neighbours_A": {"S": [3.47, 3.47, 3.47]}}], "higher_paths_tops_eV": [8.37]}, "structures": {"about": "Cartesian positions in Å, from r²SCAN+rVV10, of the guest and of 24 of the sheet's atoms about its way.", "cell": [[14.276, 8.242, 0.0], [-14.276, 8.242, 0.0], [0.0, 0.0, 17.0]], "empty": ["Mo 3.17 1.83 0.00", "S -3.17 3.66 1.56", "S -3.17 3.66 -1.56", "Mo 0.00 1.83 0.00", "S 1.59 0.92 1.56", "S 1.59 0.92 -1.56", "Mo -1.59 4.58 0.00", "S 0.00 3.66 1.56", "S 0.00 3.66 -1.56", "Mo 1.59 4.58 0.00", "Mo 0.00 -3.66 0.00", "Mo -1.59 -0.92 0.00", "S 0.00 -1.83 1.56", "S 0.00 -1.83 -1.56", "Mo 1.59 -0.92 0.00", "S 3.17 -1.83 1.56", "S 3.17 -1.83 -1.56", "S -3.17 -1.83 1.56", "S -3.17 -1.83 -1.56", "S -4.76 0.92 1.56", "S -4.76 0.92 -1.56", "Mo -3.17 1.83 0.00", "S -1.59 0.92 1.56", "S -1.59 0.92 -1.56"], "landing_from_above": ["Bi 0.00 0.00 4.50", "Mo 3.17 1.83 -0.01", "S -3.17 3.66 1.56", "S -3.17 3.66 -1.56", "Mo 0.00 1.83 0.00", "S 1.59 0.92 1.56", "S 1.58 0.91 -1.56", "Mo -1.59 4.58 0.00", "S 0.00 3.66 1.56", "S 0.00 3.66 -1.55", "Mo 1.59 4.58 0.00", "Mo 0.00 -3.67 0.00", "Mo -1.58 -0.91 0.00", "S 0.00 -1.83 1.56", "S 0.00 -1.83 -1.56", "Mo 1.58 -0.91 0.00", "S 3.17 -1.83 1.56", "S 3.17 -1.83 -1.55", "S -3.17 -1.83 1.56", "S -3.17 -1.83 -1.55", "S -4.76 0.92 1.56", "S -4.76 0.92 -1.56", "Mo -3.17 1.83 -0.01", "S -1.59 0.92 1.56", "S -1.58 0.91 -1.56"], "top_of_the_path": ["Bi -0.68 1.44 1.45", "Mo 3.55 1.60 -0.09", "S -3.21 3.74 1.73", "S -3.13 3.54 -1.33", "Mo 1.28 2.57 0.05", "S 2.06 0.82 1.66", "S 1.69 0.80 -1.49", "Mo -1.62 4.70 0.12", "S 0.16 4.12 1.66", "S -0.05 3.81 -1.49", "Mo 1.58 5.02 -0.09", "Mo -0.02 -3.64 0.08", "Mo -1.77 -1.08 0.36", "S 0.05 -1.90 1.73", "S -0.09 -1.73 -1.33", "Mo 1.67 -1.00 0.12", "S 3.32 -1.91 1.58", "S 3.17 -1.85 -1.54", "S -3.46 -2.09 1.66", "S -3.19 -1.81 -1.44", "S -5.13 0.79 1.66", "S -4.75 0.89 -1.44", "Mo -3.40 1.75 0.36", "S -2.62 0.32 2.39", "S -1.67 0.86 -1.02"]}, "run_times": ["relaxation with r²SCAN+rVV10 in our DFT code (3 atoms): 6 s on 8 vCPUs (AMD EPYC).", "starting structures, relaxed by the learned potential PET-MAD-S 1.6 (81 atoms): 48 s on 4 vCPUs (AMD EPYC).", "r²SCAN+rVV10 relaxations in our DFT code, with searches for lower electronic states, 11 runs (81 to 82 atoms): 88 to 462 s each on 16 vCPUs (AMD EPYC, Intel Xeon).", "a search for resting places and paths, by the learned potential PET-MAD-S 1.6 (82 atoms): 1,626 s on 8 vCPUs (AMD EPYC).", "r²SCAN+rVV10 climbing elastic band in our DFT code, with a search for lower electronic states at its top, 2 runs (82 atoms): 2,090 to 2,553 s each on 16 vCPUs (AMD EPYC, Intel Xeon).", "single points in our DFT code, with searches for lower electronic states, by r²SCAN+rVV10, rev-vdW-DF2, RPBE, 5 runs (1 to 82 atoms): 51 to 733 s each on 16 vCPUs (AMD EPYC, AMD EPYC 9755, Intel Xeon).", "HSE06+rVV10 single point in our DFT code, started from r²SCAN+rVV10's, with searches for lower electronic states, 4 runs (1 to 82 atoms): 17 to 67 s each on one H200.", "single points in our DFT code, with searches for lower electronic states, by r²SCAN+rVV10 (81 atoms): 245 s on 16 vCPUs (AMD EPYC).", "r²SCAN+rVV10 relaxation of the solid metal in our DFT code (2 atoms): 22 s on 8 vCPUs (AMD EPYC)."]}